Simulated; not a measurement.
{"formula": "Mg3Zn2Ga", "space_group": "P4/mmm", "property": "Bader charges", "method": {"name": "r²SCAN, with Bader's analysis of the density", "program": "our DFT code", "known_error": "In our tests on over 100 crystals, our DFT code's and VASP's mean charges of an element differed by 0.01 e in the median, and by about 0.3 e at most, in perchlorates, where our DFT code's match a calculation with all the electrons."}, "notes": ["A Bader charge is not an oxidation state: in a salt it's usually smaller, and in an alloy it also counts how the atoms share the space.", "Our own script averages the atoms' charges, and gives any maximum of the density on a bond between two like atoms of a non-metal or metalloid to those atoms.", "Electrons between the atoms, as in an electride, count as an atom's unless the density has a maximum there."], "values": {"mean_charges_e": {"Mg": 1.54, "Zn": -1.55, "Ga": -1.53}, "mean_basin_volumes_Å3": {"Mg": 6.5, "Zn": 28.5, "Ga": 30.4}}, "structure": {"cell": {"a": 3.196, "c": 10.456}, "sites": [["Mg", "1a", 0, 0, 0], ["Mg", "2g", 0, 0, 0.326], ["Zn", "2h", 0.5, 0.5, 0.1615], ["Ga", "1d", 0.5, 0.5, 0.5]], "relaxed_in": "r²SCAN", "starting_structure": "a calculated one from the Alexandria database"}, "ground_state": {"method": "r²SCAN", "program": "our DFT code", "energy_above_hull_meV_per_atom": 77, "magnetic_order": "none"}, "run_times": {"this_property": ["Our DFT code, r²SCAN single point with Bader charges (6 atoms, 864 k-points): 15 s on 4 vCPUs (AMD EPYC)."]}}